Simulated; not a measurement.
{"formula": "C19H13ClO2", "space_group": "P2_1", "property": "orbital make-up of the electronic states", "method": {"name": "r²SCAN+rVV10, with Löwdin's projections of the states", "program": "our DFT code", "known_error": "In our tests on 61 crystals, our DFT code and VASP agreed within 0.05 eV on a centre and 1 point on a share nine times in ten, but another choice of orbitals often changes a share by 10 to 60% of itself, and typically moves a centre by 0.1 eV, or by 0.3 for an early metal's d and 0.7 for a metal's p."}, "notes": ["Our DFT code projects the states on free atoms' orbitals, made orthogonal by Löwdin's method, and our own script averages over energy, so counts and shares are approximate.", "A shell's centre is the mean energy of the middle 80% of its filled states, over all its element's atoms, and its marks are the means around their 10% and 90% points. Its count includes its share of the bonds, so a formally empty shell has one too.", "What a shell has below the lowest energy that is counted, as in the 2s bands of N, O and F, is left out, so its count can be short.", "Energies are from the valence-band top, and states are counted down to −12 eV. A shell may have gaps between its marks, so its centre is a mean and needn't be a level. Weight in a distant band can pull a mark far out, and the centre too.", "The shares of the highest filled and the lowest empty state are means over any states that are degenerate with them. Those within 0.3 eV can differ, since a flatter band nearby can outweigh that state.", "The rest of the states lies in shells that aren't named, such as most elements' outer s, or in no orbital, as between the atoms.", "The remaining notes are on the crystal's structure and ground state.", "In a crystal of molecules, the gap in r²SCAN+rVV10 was typically 35 to 45% narrower than by G₀W₀ in our tests."], "values": {"filled_shells": {"C 2p": {"electrons_per_atom": 2.8, "centre_eV": -4.74, "lower_mark_eV": -9.4, "upper_mark_eV": -1.0}, "H 1s": {"electrons_per_atom": 0.7, "centre_eV": -5.74, "lower_mark_eV": -9.9, "upper_mark_eV": -2.9}, "O 2p": {"electrons_per_atom": 4.5, "centre_eV": -3.38, "lower_mark_eV": -7.4, "upper_mark_eV": -0.5}, "Cl 3p": {"electrons_per_atom": 5.1, "centre_eV": -3.22, "lower_mark_eV": -6.6, "upper_mark_eV": -1.5}}, "shares_within_0.3_eV_of_the_valence_band_top_percent": {"C 2p": 73, "O 2p": 21, "Cl 3p": 4, "H 1s": 1, "the rest": 2}, "shares_within_0.3_eV_of_the_conduction_band_bottom_percent": {"C 2p": 77, "O 2p": 19, "the rest": 3}, "shares_of_the_highest_filled_state_percent": {"C 2p": 95, "O 2p": 2, "Cl 3p": 2, "the rest": 1}, "shares_of_the_lowest_empty_state_percent": {"C 2p": 77, "O 2p": 19, "the rest": 3}}, "structure": {"cell": {"a": 5.92, "b": 8.123, "c": 14.251, "beta": 98.15}, "sites": [["C", "2a", 0.0164, 0.0049, 0.1429], ["C", "2a", 0.0564, 0.3656, 0.6828], ["C", "2a", 0.0772, 0.6929, 0.4521], ["C", "2a", 0.0514, 0.0959, 0.0561], ["C", "2a", 0.0859, 0.2957, 0.5946], ["C", "2a", 0.1461, 0.8286, 0.2775], ["C", "2a", 0.1853, 0.54, 0.8175], ["C", "2a", 0.1774, 0.8992, 0.1896], ["C", "2a", 0.2207, 0.4715, 0.7332], ["C", "2a", 0.2297, 0.964, 0.7449], ["C", "2a", 0.218, 0.0922, 0.9018], ["C", "2a", 0.2491, 0.0558, 1.0047], ["C", "2a", 0.2771, 0.6565, 0.413], ["C", "2a", 0.3107, 0.7229, 0.3274], ["C", "2a", 0.3213, 0.3636, 0.2021], ["C", "2a", 0.34, 0.8774, 0.6807], ["C", "2a", 0.3406, 1, 0.8355], ["C", "2a", 0.4333, 0.4505, 0.1388], ["C", "2a", 0.4368, 0.3274, 0.2915], ["H", "2a", 0.052, 0.6378, 0.5192], ["H", "2a", 0.0556, 0.0047, 0.7236], ["H", "2a", 0.0528, 0.1432, 0.8729], ["H", "2a", 0.1457, 0.3259, 0.1829], ["H", "2a", 0.2403, 0.3234, 0.5646], ["H", "2a", 0.254, 0.8504, 0.6101], ["H", "2a", 0.3078, 0.6244, 0.8554], ["H", "2a", 0.3318, 0.8686, 0.1605], ["H", "2a", 0.3678, 0.9585, 0.0298], ["H", "2a", 0.3745, 0.4993, 0.7028], ["H", "2a", 0.3441, 0.4806, 0.0692], ["H", "2a", 0.404, 0.5751, 0.4506], ["H", "2a", 0.4636, 0.6943, 0.2968], ["O", "2a", 0.0756, 0.7091, 0.9732], ["O", "2a", 0.3501, 0.1982, 0.9679], ["Cl", "2a", 0.2948, 0.2192, 0.3709]], "relaxed_in": "r²SCAN+rVV10", "starting_structure": "a measured one from the Crystallography Open Database"}, "ground_state": {"method": "r²SCAN+rVV10", "program": "our DFT code", "energy_above_hull_meV_per_atom": 237, "magnetic_order": "none"}, "notes_on_the_results": {"notes": ["The remaining notes are on the crystal's structure and ground state.", "Its volume ends 8% smaller than in the measured structure from which it began. The calculation leaves out thermal and zero-point expansion."]}, "run_times": {"this_property": ["Our DFT code, r²SCAN+rVV10 single point with density of states (70 atoms, 45 k-points, 280-point k-mesh for the density of states): 8.3 min on 16 vCPUs (Intel Xeon)."]}}